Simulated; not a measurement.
{"formula": "ScTi3Cu2", "space_group": "P4mm", "property": "magnetic ground state among collinear orders", "method": {"name": "r²SCAN", "program": "dft", "known_error": "On metals with no moment on V to Ni or in an f shell in our tests, it told rightly whether a magnet has a net moment or is an antiferromagnet in 4 of 7, gave moments to 7 of 18 that have no magnetic order, and made weak magnets' moments several times too large. Its competing phases and elements may have used any of our builds. Put on one zero, their energies agreed within 0.13 meV per atom in nine of ten, but about one magnetic run in fifty ended in another state."}, "notes": ["The moments are spins alone, and a site's is that within a sphere whose radius is about 0.4 of its atom's shortest bond.", "A label such as Ti3 counts that element's sites, in the structure's order.", "r²SCAN can give a metal moments that are too large, or that the real one lacks, and can choose the wrong order."], "caution": "Some of these results are doubtful; see the notes after them.", "structure": {"cell": {"a": 2.982, "c": 10.94}, "sites": [["Sc", "1a", 0, 0, 0], ["Ti", "1a", 0, 0, 0.3201], ["Ti", "1b", 0.5, 0.5, 0.4868], ["Ti", "1b", 0.5, 0.5, 0.7914], ["Cu", "1a", 0, 0, 0.6375], ["Cu", "1b", 0.5, 0.5, 0.1752]], "relaxed_in": "r²SCAN", "starting_structure": "a calculated one from the Open Quantum Materials Database"}, "values": {"magnetic_order": "antiferromagnetic", "kind_of_order_is_decided_in_this_method": false, "net_moment_μB_per_formula_unit": 0.0, "site_moments_μB": {"Ti3": [0.53, -0.53]}, "list_of_orders": [{"order": "the ground state's order (spins opposed in none of the Ti3–Ti3 pairs at 2.98 Å, none at 4.22 Å and all at 10.94 Å)", "energy_meV_per_magnetic_atom": -1.4}, {"order": "spins opposed in none of the Ti3–Ti3 pairs at 2.98 Å, none at 4.22 Å and half at 10.94 Å", "energy_meV_per_magnetic_atom": 0.0}, {"order": "parallel spins", "energy_meV_per_magnetic_atom": 0}, {"order": "spins opposed in half of the Ti3–Ti3 pairs at 2.98 Å, all at 4.22 Å and none at 10.94 Å", "energy_meV_per_magnetic_atom": 4.3}]}, "ground_state": {"method": "r²SCAN", "program": "dft", "energy_above_hull_meV_per_atom": 77}, "notes_on_the_results": {"notes": ["By their coarse meshes of k-points, the list's energies can be several meV off.", "The magnetic order is undecided, since the lowest states are too close to rank with confidence. One of them has a net moment of 0.7 μB per formula unit, and the values are for another. Spins are parallel out to 10.75 Å, and opposed in all of the Ti3–Ti3 pairs at 10.94 Å and in all at 11.34 Å. The spins form alternating (001) layers, 10.9 Å apart.", "This is the lowest state found from nine collinear starts. The list's distances and energies, per magnetic atom, are from rougher runs with fewer k-points, on the structure relaxed from parallel spins. With the full k-points, and relaxed only where that promised a gain, this state lies 1.2 meV per magnetic atom below parallel spins. Relaxing this order promised next to no gain, so its structure is the one to which the parallel start relaxed. The list leaves out further states, from +4.7 up. The atoms that count as magnetic here are 1/3 of the Ti."]}}